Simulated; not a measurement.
{"formula": "CsAuBr3", "space_group": "I4/mmm", "property": "relaxed structure and ground state", "method": {"name": "r²SCAN", "program": "ABINIT 10.8.3", "in_general": "The crystal is relaxed with density functional theory in ABINIT, a plane-wave PAW code, using r²SCAN, a meta-GGA functional, with spin. DFT starts from a learned potential's guess (PET-MAD or PET-OMat) where that lies near the starting structure, and from the starting structure too where the guess goes far. A few collinear magnetic orders are tried wherever a moment survives, and the relaxation keeps the starting symmetry unless such an order lowers it. All this is at 0 K, for perfectly ordered crystals, without zero-point energy, spin–orbit coupling, a Hubbard U or long-range dispersion forces. ABINIT's PAW files are the JTH set, which was made with PBE."}, "values": {"volume_Å3_per_atom": 34.93, "density_g_per_cm3": 5.42, "formation_energy_eV_per_atom": -1.036, "band_gap_eV": 0.62, "least_direct_gap_eV": 0.64, "magnetic_order": "none"}, "structure": {"cell": {"a": 7.793, "c": 11.502}, "sites": [["Cs", "4d", 0, 0.5, 0.25], ["Au", "2a", 0, 0, 0], ["Au", "2b", 0, 0, 0.5], ["Br", "4e", 0, 0, 0.2131], ["Br", "8h", 0.2735, 0.2735, 0]], "relaxed_in": "r²SCAN", "starting_structure": "a calculated one from the Materials Project", "before_relaxation": {"space_group": "I4/mmm", "cell": {"a": 7.81, "c": 11.461}, "sites": [["Cs", "4d", 0, 0.5, 0.25], ["Au", "2a", 0, 0, 0], ["Au", "2b", 0, 0, 0.5], ["Br", "4e", 0, 0, 0.2131], ["Br", "8h", 0.2746, 0.2746, 0]]}}, "notes_on_the_results": {"notes": ["Relaxed CsAuBr₃: space group I4/mmm, 10 atoms in the primitive cell, 34.93 Å³ per atom, 5.42 g/cm³", "Neighbours: Cs has 12 Br (4 at 3.92 and 8 at 3.99 Å) [CsBr₁₂ cuboctahedron]. Au1 has 6 Br (2 at 2.45 and 4 at 3.01 Å, the nearest two 180° apart). Au2 has 6 Br (4 at 2.50 and 2 at 3.30 Å) [AuBr₄ square]. Br1 has 2 Au at 2.45 and 3.30 Å (180° apart) and 4 Cs at 3.92 Å. Br2 has 2 Au at 2.50 and 3.01 Å (180° apart) and 4 Cs at 3.99 Å.", "Formation energy: −1.036 eV per atom, from bcc Cs (space group Im-3m), fcc Au (space group Fm-3m) and solid Br₂ (space group Cmce).", "Magnetism: no moments survive from a start with parallel spins.", "Band gap (r²SCAN): 0.62 eV, indirect, from a point near k = (0.42, 0, 0.02) to a point near k = (0.49, 0, 0.08). At their nearest, the two edges' k-points lie 0.07 Å⁻¹ apart. The least direct gap is 0.64 eV, at a point near k = (0.46, 0, 0.03). Here k is in the reciprocal axes of the conventional cell."]}, "run_times": {"this_calculation": ["ABINIT, r²SCAN single point, 2 runs (10 atoms): 2.9 min (75 k-points) and 3.0 min (16 k-points, spin-polarised, light settings) on 16 vCPUs (AMD EPYC).", "The learned potential PET-OMat, finite-difference Hessian to precondition DFT's relaxation (10 atoms): 12 s on 4 vCPUs (Intel Xeon).", "ABINIT, r²SCAN relaxation (10 atoms, 3×3×3 k-mesh, 3 steps): 6.8 min on 16 vCPUs (AMD EPYC).", "ABINIT, r²SCAN single point with band energies (10 atoms, 75 k-points, bands at 137 k-points): 9.0 min on 16 vCPUs (AMD EPYC).", "Together these used 5.8 vCPU-hours."]}}